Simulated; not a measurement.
{"formula": "BiRhS2", "space_group": "R-3m", "property": "band gap", "method": {"name": "HSE06, without phonons or spin–orbit coupling, but for the values that name the coupling", "program": "dft", "known_error": "In our tests HSE06 closed several narrow gaps, of up to 0.3 eV, and an optical one of 0.75 eV. A zero can also be false where the real crystal has a lower symmetry."}, "notes": ["The calculation keeps the crystal's symmetry, so it could miss a gap that needs orbitals or charges to order, or atoms to pair."], "structure": {"cell": {"a": 3.537, "c": 24.188}, "sites": [["Bi", "3a", 0, 0, 0], ["Rh", "3b", 0, 0, 0.5], ["S", "6c", 0, 0, 0.117]], "relaxed_in": "r²SCAN", "starting_structure": "a calculated one from the Alexandria database"}, "values": {"band_gap_eV": 0.0, "band_gap_with_spin_orbit_eV": 0.0}, "ground_state": {"method": "r²SCAN", "program": "dft", "energy_above_hull_meV_per_atom": 47, "band_gap_eV": 0.0, "band_gap_with_spin_orbit_eV": 0.0, "magnetic_order": "none"}, "notes_on_the_results": {"notes": ["When HSE06 is made self-consistent with spin–orbit coupling, there is still no gap."]}, "run_times": {"this_property": ["HSE06 single point with band energies (4 atoms, 200 k-points, bands at 4 k-points): 21 s on 16 vCPUs (Intel Xeon).", "HSE06 single point (4 atoms, 200 k-points): 5 s on 16 vCPUs (AMD EPYC).", "r²SCAN+SOC single point with band energies (4 atoms, 432 k-points, with a search for the band edges over many further k-points): 8 s on 16 vCPUs (Intel Xeon).", "HSE06+SOC single point (4 atoms, 200 k-points): 33 s on 16 vCPUs (Intel Xeon).", "Together these used 18 vCPU-minutes."]}}